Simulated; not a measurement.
{"formula": "CaMgNiF6", "space_group": "P-31c", "property": "band gap and magnetic moments under pressure", "method": {"name": "r²SCAN+U (U = 2.4 eV on Ni), from cells of slightly less and more volume with the shape and atoms relaxed, at 0 K", "program": "dft", "known_error": "In our tests of r²SCAN on nine mostly stiff crystals without moments, the gap's dE/d ln V was on average 1.0 eV from the measured one and its dE/dP 7 meV per GPa, though a soft crystal's error per GPa can be many times that, and those tests say nothing of a magnet's slopes."}, "notes": ["The remaining notes are on the crystal's structure and ground state.", "In our tests on five chlorides and bromides, the gap in r²SCAN with a U was up to 1.5 eV too narrow. We have tested no fluoride, whose gap may be several eV too narrow.", "r²SCAN+U can choose the wrong magnetic order, or give one to a crystal that really has none."], "caution": "Some of these results are doubtful; see the notes after them.", "values": {"gap_slope_with_pressure_meV_per_GPa": 9.4, "gap_slope_with_log_volume_eV": -0.78, "least_direct_gap_slope_with_log_volume_eV": -0.78, "log_moment_slope_with_log_volume": -0.01, "hydrostatic_bulk_modulus_GPa": 82.9}, "structure": {"cell": {"a": 5.177, "c": 9.76}, "sites": [["Ca", "2b", 0, 0, 0], ["Mg", "2c", "1/3", "2/3", 0.25], ["Ni", "2d", "2/3", "1/3", 0.25], ["F", "12i", 0.0036, 0.3555, 0.139]], "relaxed_in": "r²SCAN+U (U = 2.4 eV on Ni)", "starting_structure": "a calculated one from the Alexandria database"}, "ground_state": {"method": "r²SCAN+U", "program": "dft", "energy_above_hull_meV_per_atom": 20, "band_gap_eV": 5.55, "magnetic_order": "ferromagnetic", "kind_of_order_is_decided_in_this_method": false}, "notes_on_the_results": {"notes": ["With 2% less and more volume (steps of 0.02 in ln V), and the shape and atoms relaxed, in the same magnetic order, the pressure changes by +1.72 and −1.60 GPa, which is a bulk modulus of 82.9 GPa. Each 1% of volume changes a by 0.22% and c by 0.55%.", "The r²SCAN+U gap changes by +16 meV when squeezed and by −16 meV when stretched, so dE/d ln V is −0.78 eV and dE/dP is 9.4 meV per GPa.", "The gap stays direct, so the least direct gap has nearly the same slope.", "The integral of the spin density's size, which is 0.23 μB per atom, changes by +0.02% when squeezed and by −0.02% when stretched, so d ln m/d ln V is −0.01. The net moment doesn't change.", "A slope of under 1 eV in the volume is within the method's error, so even its sign is unsure.", "The remaining notes are on the crystal's structure and ground state.", "The magnetic order is undecided, since the lowest states are too close to rank with confidence."]}, "run_times": {"this_property": ["r²SCAN+U relaxation in a fixed cell, 7 runs (18 atoms, 196 k-points, spin-polarised): from 12 s (1 step) to 35 s (4 steps) on 16 vCPUs (AMD EPYC), summing to 2.4 min.", "r²SCAN+U single point with band energies, 3 runs (18 atoms, 196 k-points, spin-polarised): from 12 s (bands at 31 k-points) to 16 s (bands at 32 k-points) on 16 vCPUs (AMD EPYC), summing to 42 s.", "Together these used 49 vCPU-minutes."]}}